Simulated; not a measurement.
{"formula": "BiNiSe", "space_group": "P3m1", "property": "relaxed structure and formation energy", "method": {"name": "r²SCAN+rVV10", "program": "our DFT code"}, "notes": ["A learned potential took the relaxation's first steps, and DFT finished it. No distortion of lower symmetry was looked for, except any that an order of spins or orbitals brings, so the crystal may be unstable against one.", "The values with spin–orbit coupling rest on a further run, with no atom moved. All the others leave it out. In our tests on six compounds, our DFT code and VASP differed by 0.01 eV per atom on average in the coupling's effect on the formation energy.", "The hull is built from a list of measured and predicted phases of these elements, in the same method. Most of those were relaxed by a learned potential and then loosely by DFT, which in a few left the potential's cell as it was.", "In our tests the cohesive energies of 22 transition metals missed by 0.4 eV per atom on average, and a compound carries its elements' errors in proportion.", "Without spin–orbit coupling, which lowers free atoms of Tl, Pb, Bi and Po, the cohesive energy is too high.", "The states at the Fermi level are averaged over about 0.1 eV."], "structure": {"cell": {"a": 3.758, "c": 5.088}, "sites": [["Bi", "1a", 0, 0, 0], ["Ni", "1b", "1/3", "2/3", 0.2969], ["Se", "1c", "2/3", "1/3", 0.4909]], "relaxed_in": "r²SCAN+rVV10", "before_relaxation": {"source": "a calculated one from the Alexandria database", "space_group": "P3m1", "cell": {"a": 3.798, "c": 5.178}, "sites": [["Bi", "1a", 0, 0, 0], ["Ni", "1b", "1/3", "2/3", 0.3003], ["Se", "1c", "2/3", "1/3", 0.4878]]}}, "values": {"formation_energy_eV_per_atom": -0.239, "energy_above_hull_meV_per_atom": 37, "cohesive_energy_eV_per_atom": 3.63, "band_gap_eV": 0.0, "states_at_fermi_level_per_eV_per_atom": 0.42, "unenhanced_sommerfeld_coefficient_mJ_per_K2_per_mol_of_atoms": 0.99, "density_g_per_cm3": 9.25, "volume_Å3_per_atom": 20.74, "magnetic_order": "none", "formation_energy_with_spin_orbit_eV_per_atom": -0.223, "band_gap_with_spin_orbit_eV": 0.0, "states_at_fermi_level_with_spin_orbit_per_eV_per_atom": 0.45, "dimensions_of_bonding": 3, "is_polar": true, "nearest_neighbours_Å": {"Ni–Se": 2.38, "Bi–Ni": 2.64}, "neighbours": {"Bi": "3 Ni at 2.64 Å and 6 Se (3 at 3.31 and 3 at 3.38 Å)", "Ni": "3 Se at 2.38 Å and 3 Bi at 2.64 Å", "Se": "3 Ni at 2.38 Å and 6 Bi (3 at 3.31 and 3 at 3.38 Å) [SeNi₃ trigonal pyramid]"}, "shortest_distances_of_other_pairs_Å": {"Bi–Bi": 3.76, "Ni–Ni": 3.76}, "lowest_mixture_of_other_formulas": [{"formula": "Ni3Bi2Se2", "space_group": "C2/m", "share_of_atoms": 0.778, "formation_energy_eV_per_atom": -0.25, "structure_is_from": "the Materials Project"}, {"formula": "Bi2Se3", "space_group": "R-3m", "share_of_atoms": 0.185, "formation_energy_eV_per_atom": -0.439, "structure_is_from": "the Materials Project"}, {"formula": "Bi", "share_of_atoms": 0.037}], "energy_above_that_mixture_meV_per_atom": 36}, "notes_on_the_results": {"notes": ["Through its 6 Se, Bi shares faces with 2 Bi, edges with 6 Bi and 6 Ni, and corners with 12 Bi (Bi–Se–Bi 142°) and 6 Ni. Through its 3 Se, Ni shares edges with 6 Bi, and corners with 6 Bi and 6 Ni (Ni–Se–Ni 104°).", "The strongest bonds, judged by their lengths, form layers, but the longer bonds between those, of which the shortest is Bi–Se at 3.38 Å, add up to enough for the network to count as three-dimensional. They wouldn't if all were about 0.1 Å longer, so calling it three-dimensional says little about how firmly the layers hold.", "The formation energy is relative to rhombohedral Bi, ferromagnetic fcc Ni and trigonal Se.", "The crystal lies 37 meV per atom above another structure of this formula, one from the Materials Project in space group P2_13. That structure has a formation energy of −0.276 eV per atom and 19.9 Å³ per atom, and is listed with 12 atoms in its primitive cell. On its own mesh of k-points, that structure's gap is zero in r²SCAN+rVV10 (a full calculation may find another magnetic order, and a gap that differs by about 1 eV). The Materials Project or the COD lists a sample in that space group.", "No lower state came from starting with parallel or opposed spins."], "on_the_method": {"known_error": "On compounds with a large volume per atom in our tests, it missed measured formation enthalpies by 0.06 eV per atom and volumes by 1.7% on average. Its competing phases and elements may have used any of our builds. Put on one zero, their energies agreed within 0.13 meV per atom in nine of ten, but about one magnetic run in fifty ended in another state."}}, "run_times": {"relaxation_and_ground_state": ["The learned potential PET-OMat, first guess at the structure, which DFT may not use (3 atoms): 10 s on 4 vCPUs (Intel Xeon).", "Our DFT code, r²SCAN+rVV10 single point, 8 runs: from 8 s (3 atoms, 800 k-points, light settings) to 17 s (6 atoms, 400 k-points, spin-polarised, light settings) on 4 vCPUs (Intel Xeon), summing to 97 s.", "Our DFT code, r²SCAN+rVV10 single point, 2 runs (6 atoms, spin-polarised, light settings): 10 s (432 k-points) and 13 s (350 k-points) on 16 vCPUs (Intel Xeon).", "Our DFT code, r²SCAN+rVV10 relaxation (3 atoms, 800 k-points, 5 steps): 16 s on 4 vCPUs (Intel Xeon).", "Our DFT code, r²SCAN+rVV10 relaxation (3 atoms, 3,900 k-points, 5 steps): 24 s on 16 vCPUs (Intel Xeon).", "Our DFT code, r²SCAN+rVV10 single point with band energies (3 atoms, 864 k-points, bands at 389 k-points): 23 s on 4 vCPUs (Intel Xeon).", "Our DFT code, r²SCAN+rVV10 single point with density of states (3 atoms, 2,250 k-points): 27 s on 4 vCPUs (Intel Xeon).", "Our DFT code, r²SCAN+rVV10+SOC single point with density of states (3 atoms, 2,250 k-points): 28 s on 16 vCPUs (Intel Xeon).", "Together these used 32 vCPU-minutes."]}}